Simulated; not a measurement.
{"formula": "AgGa3Cr8Se16", "space_group": "P-4m2", "property": "relaxed structure and formation energy", "method": {"name": "r²SCAN", "program": "dft", "known_error": "On magnetic metals in our tests, it missed measured formation enthalpies by 0.08 eV per atom and volumes by 2% on average. Its competing phases and elements may have used any of our builds. Put on one zero, their energies agreed within 0.13 meV per atom in nine of ten, but about one magnetic run in fifty ended in another state."}, "notes": ["A learned potential took the relaxation's first steps, and DFT finished it. No distortion of lower symmetry was looked for, except any that an order of spins or orbitals brings, so the crystal may be unstable against one.", "The hull is built from a list of measured and predicted phases of these elements, in the same method. Most of those were relaxed by a learned potential and then loosely by DFT, which in a few left the potential's cell as it was.", "In our tests the cohesive energies of 22 transition metals missed by 0.4 eV per atom on average, and a compound carries its elements' errors in proportion.", "The states at the Fermi level are averaged over about 0.1 eV.", "A label such as Ga1 counts that element's sites, in the structure's order.", "Our list of phases has no other structure of this formula, so none was compared.", "Without a U, r²SCAN can turn an insulating sulfide or selenide with moments into a metal, as r²SCAN did GaV₄S₈ in our tests, though most such metals had no gap in HSE06 either.", "r²SCAN can give a metal moments that are too large, or that the real one lacks, and can choose the wrong order."], "values": {"formation_energy_eV_per_atom": -0.771, "energy_above_hull_meV_per_atom": 12, "cohesive_energy_eV_per_atom": 3.62, "band_gap_eV": 0.0, "states_at_fermi_level_per_eV_per_atom": 0.23, "unenhanced_sommerfeld_coefficient_mJ_per_K2_per_mol_of_atoms": 0.54, "density_g_per_cm3": 5.49, "volume_Å3_per_atom": 21.57, "magnetic_order": "ferromagnetic", "kind_of_order_is_decided_in_this_method": true, "net_moment_μB_per_formula_unit": 25.39, "dimensions_of_bonding": 3, "is_polar": false, "nearest_neighbours_Å": {"Ga–Se": 2.45, "Cr–Se": 2.5, "Ag–Se": 2.58}, "neighbours": {"Ag": "4 Se at 2.58 Å [AgSe₄ tetrahedron]", "Ga1": "4 Se at 2.45 Å [GaSe₄ tetrahedron]", "Ga2": "4 Se (2 at 2.47 and 2 at 2.49 Å) [GaSe₄ tetrahedron]", "Cr1 and Cr2": "6 Se at 2.50 to 2.60 Å [CrSe₆ octahedron, angles 84 to 96°]", "Se1, Se3 and Se4": "1 Ga at 2.45 to 2.49 Å and 3 Cr at 2.55 to 2.60 Å", "Se2": "3 Cr at 2.50 Å and 1 Ag at 2.58 Å"}, "shortest_distances_of_other_pairs_Å": {"Cr–Cr": 3.7}, "lowest_mixture_of_other_formulas": [{"formula": "AgGaCr4Se8", "space_group": "F-43m", "share_of_atoms": 0.5, "formation_energy_eV_per_atom": -0.769, "structure_is_by_analogy": true}, {"formula": "Cr3Se4", "space_group": "C2/m", "share_of_atoms": 0.25, "formation_energy_eV_per_atom": -0.826, "structure_is_from": "the Materials Project"}, {"formula": "GaCrSe3", "space_group": "Pnma", "share_of_atoms": 0.179, "formation_energy_eV_per_atom": -0.795, "structure_is_from": "the Materials Project"}, {"formula": "GaSe", "space_group": "P6_3/mmc", "share_of_atoms": 0.071, "formation_energy_eV_per_atom": -0.693, "structure_is_from": "the Materials Project"}], "energy_above_that_mixture_meV_per_atom": 12}, "structure": {"cell": {"a": 7.536, "c": 10.635}, "sites": [["Ag", "1a", 0, 0, 0], ["Ga", "1c", 0.5, 0.5, 0.5], ["Ga", "2g", 0, 0.5, 0.2473], ["Cr", "4j", 0.2525, 0, 0.3762], ["Cr", "4k", 0.2453, 0.5, 0.8707], ["Se", "4j", 0.2303, 0, 0.6179], ["Se", "4j", 0.2776, 0, 0.1419], ["Se", "4k", 0.2331, 0.5, 0.6308], ["Se", "4k", 0.268, 0.5, 0.1137]], "relaxed_in": "r²SCAN", "before_relaxation": {"source": "a guess, made by putting other elements into another crystal's structure, and relaxing or resizing it with learned potentials", "space_group": "P-4m2", "cell": {"a": 7.524, "c": 10.629}, "sites": [["Ag", "1a", 0, 0, 0], ["Ga", "1c", 0.5, 0.5, 0.5], ["Ga", "2g", 0, 0.5, 0.2464], ["Cr", "4j", 0.2525, 0, 0.3761], ["Cr", "4k", 0.245, 0.5, 0.8708], ["Se", "4j", 0.2301, 0, 0.6183], ["Se", "4j", 0.2766, 0, 0.142], ["Se", "4k", 0.2331, 0.5, 0.6309], ["Se", "4k", 0.2674, 0.5, 0.1132]]}}, "notes_on_the_results": {"notes": ["Through its 4 Se, Ag shares corners with 12 Cr. Through its 4 Se, each Ga shares corners with 12 Cr. Through its 6 Se, Cr1 shares edges with 6 Cr, and corners with 1 Ag and 5 Ga. Through its 6 Se, Cr2 shares edges with 6 Cr, and corners with 2 Ag and 4 Ga.", "The formation energy is relative to fcc Ag, α-Ga, antiferromagnetic bcc Cr and trigonal Se.", "The relaxed crystal is itself among the listed phases, one built by analogy with a form of CuGa₃Cr₈Se₁₆."]}, "run_times": {"relaxation_and_ground_state": ["The learned potential PET-OMat, first guess at the structure, which DFT may not use (28 atoms): 11 s on 4 vCPUs (AMD EPYC).", "r²SCAN single point (28 atoms, 3×3×3 k-mesh, spin-polarised): 75 s on 4 vCPUs (AMD EPYC).", "r²SCAN single point, 27 runs (spin-polarised): from 25 s (28 atoms, 64 k-points, light settings) to 3.1 min (56 atoms, 80 k-points) on 16 vCPUs (AMD EPYC), summing to 30 min.", "r²SCAN relaxation, 4 runs (spin-polarised): from 80 s (28 atoms, 64 k-points, 6 steps) to 3.1 min (56 atoms, 32 k-points, 6 steps) on 16 vCPUs (AMD EPYC), summing to 8.8 min.", "r²SCAN single point with band energies (28 atoms, 200 k-points, bands at 66 k-points, spin-polarised): 2.4 min on 16 vCPUs (AMD EPYC).", "Together these used 11 vCPU-hours."]}}